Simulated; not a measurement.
{"material": "amorphous Y₀.₈Al₀.₂O₁.₅ on SiGe", "family": "amorphous insulators on silicon, germanium and other cubic channels", "design": {"channel": "SiGe", "host": "Y", "guest": "Al", "share": 0.2, "nitrogen": 0}, "what": "one cell of amorphous Y₀.₈Al₀.₂O₁.₅", "formula": "Al8Y32O60", "method": "Quenched from the melt with the learned potential PET-MAD, which also gave the vibrations, and relaxed with its cell in r²SCAN (our DFT code). The gap with vibrations is from one snapshot, so its difference from the gap at rest is noisy. A gap is at Γ. It passes over one filled level for every 20 anions, and up to as many empty ones that are spread over fewer than ten atoms. The optical permittivity is from r²SCAN in VASP.", "check_against_measurements": {"summary": "This method failed its check, against internal photoemission from one group on 12 channels and photoemission from seven groups on silicon. Between channels, a change in the insulator's conduction edge over the channel's valence edge was 0.68 eV off (root mean square), where 0.5 was allowed and predicting no change gives 0.70. A change of insulator was 0.69 eV off for electrons, against 0.64, and 0.87 for holes, against 0.92. Without silica, both were about twice as far off as predicting no change. Against internal photoemission, the conduction edges of insulators other than silica lay 0.5 eV too low on silicon, on average, and 0.5 eV too high on germanium. Barriers for holes were 0.7 eV too high on average, and Al₂O₃'s and HfO₂'s on silicon 0.9 to 2.3 eV too high. Nine of the alloy channels weren't compared, SiGe among them. The channel's gap, which the barrier for electrons subtracts, is unchecked, as are the density, the permittivity and the bonds.", "properties": {}}, "caveats": ["By our own rule, a cell is partly crystallised if its cations' strongest Bragg peak is over half a perfect crystal's. Glassy ones have 0.15 to 0.4 of it, and some lie between.", "The hybrid's gaps of these glasses can miss those of real films by about 2 eV either way. Silica's is 9.9 eV against a measured 8.9 (Afanas'ev and Stesmans, 2000)."], "quench_ps": 13.8, "partly_crystallised": false, "density_g_cm3": 4.647, "optical_permittivity_zz": 3.546, "gap_ev": {"r2scan": 4.432, "hse06": 5.423, "dielectric_dependent_pbe0": 6.451, "dielectric_dependent_pbe0_with_vibrations": 6.2}, "cations": {"Al": {"anions_around": 4.125, "median_bond_angstrom": 1.768}, "Y": {"anions_around": 6.375, "median_bond_angstrom": 2.288}}, "largest_force_left_ev_angstrom": 0.049, "structure_from_learned_potential": {"lattice_angstrom": [[11.327, 0.0, 0.0], [0.0, 11.327, 0.0], [0.0, 0.0, 11.327]], "sites_fractional": [["Y", 0.333, 0.8554, 0.4394], ["Y", 0.5649, 0.6759, 0.8214], ["O", 0.4465, 0.2637, 0.1406], ["Al", 0.1617, 0.3802, 0.5238], ["Al", 0.6085, 0.8833, 0.2642], ["O", 0.8235, 0.1391, 0.0966], ["Y", 0.8876, 0.1966, 0.5979], ["Al", 0.5566, 0.9384, 0.9896], ["O", 0.6234, 0.3651, 0.9726], ["O", 0.0361, 0.2905, 0.5076], ["Y", 0.367, 0.0932, 0.2129], ["O", 0.5796, 0.0784, 0.9244], ["Y", 0.5576, 0.3114, 0.7923], ["Y", 0.7888, 0.473, 0.9523], ["O", 0.1321, 0.1766, 0.9669], ["O", 0.3657, 0.5161, 0.2153], ["O", 0.4668, 0.9703, 0.5936], ["Y", 0.6218, 0.2043, 0.0834], ["O", 0.7619, 0.827, 0.2074], ["O", 0.8543, 0.1501, 0.3848], ["Y", 0.0923, 0.32, 0.1079], ["Y", 0.097, 0.7887, 0.9094], ["Y", 0.873, 0.9474, 0.0826], ["O", 0.6533, 0.6348, 0.4921], ["O", 0.0574, 0.7435, 0.2833], ["O", 0.2801, 0.2948, 0.4794], ["O", 0.2558, 0.1359, 0.6977], ["O", 0.8153, 0.803, 0.5094], ["Y", 0.3833, 0.742, 0.0721], ["O", 0.4496, 0.849, 0.9184], ["Y", 0.383, 0.3418, 0.3202], ["O", 0.6932, 0.2566, 0.2538], ["Al", 0.1816, 0.0298, 0.9772], ["O", 0.8421, 0.9929, 0.8803], ["Al", 0.8117, 0.6542, 0.4799], ["Y", 0.3506, 0.5806, 0.6378], ["Y", 0.8259, 0.7906, 0.833], ["Y", 0.0548, 0.6144, 0.6909], ["O", 0.2022, 0.6848, 0.0359], ["Y", 0.1017, 0.0013, 0.6798], ["O", 0.3861, 0.3113, 0.8614], ["O", 0.9661, 0.2966, 0.2542], ["Y", 0.633, 0.4532, 0.5563], ["Y", 0.9266, 0.4269, 0.4112], ["Y", 0.4964, 0.6266, 0.3447], ["Y", 0.0844, 0.1489, 0.3676], ["O", 0.4628, 0.1623, 0.3735], ["O", 0.5172, 0.8219, 0.3835], ["O", 0.464, 0.6001, 0.9686], ["O", 0.2349, 0.6909, 0.7426], ["O", 0.4681, 0.732, 0.6619], ["O", 0.998, 0.8016, 0.7429], ["O", 0.7639, 0.2295, 0.7836], ["O", 0.9865, 0.003, 0.2559], ["O", 0.0083, 0.0427, 0.5203], ["O", 0.7549, 0.5934, 0.093], ["O", 0.5051, 0.4482, 0.4223], ["Y", 0.868, 0.9562, 0.4117], ["Al", 0.6874, 0.7296, 0.1033], ["O", 0.2845, 0.9814, 0.0822], ["O", 0.0618, 0.9469, 0.0331], ["Y", 0.6225, 0.8473, 0.5501], ["O", 0.7764, 0.3371, 0.5089], ["O", 0.2301, 0.8948, 0.5913], ["O", 0.2176, 0.2334, 0.2353], ["O", 0.936, 0.3535, 0.9843], ["Y", 0.6549, 0.168, 0.4313], ["Y", 0.145, 0.8962, 0.2105], ["O", 0.2118, 0.4231, 0.982], ["O", 0.3031, 0.777, 0.2527], ["O", 0.5253, 0.4916, 0.7159], ["O", 0.185, 0.4452, 0.6645], ["O", 0.0363, 0.5873, 0.8799], ["O", 0.6736, 0.8285, 0.984], ["O", 0.7499, 0.052, 0.5811], ["O", 0.5439, 0.9789, 0.1458], ["O", 0.0644, 0.5226, 0.1436], ["O", 0.6749, 0.9826, 0.3656], ["Y", 0.9221, 0.6553, 0.1829], ["Y", 0.9131, 0.182, 0.903], ["O", 0.5523, 0.2409, 0.6112], ["O", 0.7461, 0.6108, 0.8271], ["O", 0.5542, 0.7353, 0.181], ["O", 0.3302, 0.6492, 0.4545], ["Y", 0.3891, 0.1481, 0.5616], ["O", 0.0179, 0.1782, 0.7449], ["Y", 0.6904, 0.0437, 0.7635], ["Y", 0.3549, 0.8734, 0.7354], ["Y", 0.2026, 0.2831, 0.8063], ["Al", 0.8397, 0.2064, 0.2403], ["O", 0.8443, 0.5868, 0.3427], ["O", 0.667, 0.85, 0.7419], ["O", 0.2407, 0.0079, 0.3446], ["O", 0.2017, 0.945, 0.8481], ["Al", 0.1278, 0.5512, 0.0001], ["O", 0.1206, 0.4898, 0.4212], ["O", 0.9199, 0.7678, 0.0116], ["Y", 0.4087, 0.4243, 0.0231], ["Y", 0.1995, 0.6102, 0.2917], ["O", 0.9039, 0.5653, 0.5707]]}, "structure_after_r2scan": {"lattice_angstrom": [[11.439, 0.154, -0.113], [0.154, 11.206, -0.25], [-0.113, -0.25, 11.217]], "sites_fractional": [["Y", 0.3292, 0.8573, 0.4366], ["Y", 0.5571, 0.6707, 0.83], ["O", 0.4414, 0.2596, 0.1465], ["Al", 0.1653, 0.383, 0.5325], ["Al", 0.6057, 0.8851, 0.2606], ["O", 0.8161, 0.1425, 0.0987], ["Y", 0.8968, 0.2035, 0.6004], ["Al", 0.5569, 0.9339, 0.9802], ["O", 0.6104, 0.3626, 0.9818], ["O", 0.0457, 0.2915, 0.5031], ["Y", 0.3588, 0.0989, 0.2187], ["O", 0.5826, 0.0735, 0.9232], ["Y", 0.5529, 0.3084, 0.7936], ["Y", 0.7802, 0.4505, 0.9352], ["O", 0.1364, 0.1774, 0.9738], ["O", 0.3719, 0.5102, 0.2237], ["O", 0.4438, 0.953, 0.5835], ["Y", 0.6145, 0.2002, 0.0861], ["O", 0.7588, 0.8281, 0.2034], ["O", 0.8537, 0.1613, 0.3836], ["Y", 0.0966, 0.3264, 0.114], ["Y", 0.0892, 0.7902, 0.9041], ["Y", 0.8692, 0.9469, 0.0805], ["O", 0.6628, 0.655, 0.4766], ["O", 0.0567, 0.7426, 0.2808], ["O", 0.309, 0.3383, 0.5055], ["O", 0.2421, 0.1352, 0.6815], ["O", 0.821, 0.8154, 0.5096], ["Y", 0.3808, 0.752, 0.0719], ["O", 0.4478, 0.8447, 0.911], ["Y", 0.4045, 0.3505, 0.3376], ["O", 0.6848, 0.2651, 0.2608], ["Al", 0.1817, 0.0271, 0.9777], ["O", 0.8394, 0.9902, 0.8806], ["Al", 0.8182, 0.6681, 0.4667], ["Y", 0.3638, 0.5545, 0.619], ["Y", 0.8202, 0.7825, 0.8202], ["Y", 0.0663, 0.611, 0.6769], ["O", 0.2014, 0.6936, 0.0321], ["Y", 0.0998, 0.9965, 0.6733], ["O", 0.3837, 0.3034, 0.8584], ["O", 0.9605, 0.3038, 0.2523], ["Y", 0.671, 0.5003, 0.5895], ["Y", 0.9248, 0.4293, 0.4189], ["Y", 0.5029, 0.6266, 0.3439], ["Y", 0.075, 0.1451, 0.3608], ["O", 0.4622, 0.1649, 0.3836], ["O", 0.5133, 0.8271, 0.3747], ["O", 0.4542, 0.5976, 0.9698], ["O", 0.2444, 0.6774, 0.7251], ["O", 0.4772, 0.7118, 0.6595], ["O", 0.9933, 0.796, 0.737], ["O", 0.7662, 0.2485, 0.8072], ["O", 0.9806, 0.9982, 0.2517], ["O", 0.0081, 0.0473, 0.5145], ["O", 0.7599, 0.5891, 0.0751], ["O", 0.5234, 0.4606, 0.4499], ["Y", 0.8639, 0.9621, 0.4082], ["Al", 0.6872, 0.7245, 0.0985], ["O", 0.2822, 0.9739, 0.0847], ["O", 0.0571, 0.9555, 0.0281], ["Y", 0.62, 0.8515, 0.5431], ["O", 0.7751, 0.3463, 0.5268], ["O", 0.2161, 0.875, 0.5841], ["O", 0.2157, 0.2418, 0.2531], ["O", 0.9369, 0.3553, 0.9902], ["Y", 0.6566, 0.1788, 0.4425], ["Y", 0.1415, 0.8893, 0.2045], ["O", 0.2144, 0.4195, 0.9832], ["O", 0.2978, 0.7718, 0.2514], ["O", 0.5275, 0.4813, 0.7182], ["O", 0.1728, 0.4344, 0.6819], ["O", 0.0477, 0.5886, 0.8712], ["O", 0.6691, 0.8141, 0.9734], ["O", 0.7651, 0.064, 0.5803], ["O", 0.5416, 0.9752, 0.1397], ["O", 0.0786, 0.527, 0.1423], ["O", 0.6695, 0.9872, 0.3693], ["Y", 0.9264, 0.6498, 0.171], ["Y", 0.9187, 0.1752, 0.9134], ["O", 0.5586, 0.1869, 0.6383], ["O", 0.7365, 0.5927, 0.8007], ["O", 0.5565, 0.7308, 0.1757], ["O", 0.338, 0.6484, 0.4488], ["Y", 0.388, 0.1427, 0.567], ["O", 0.0149, 0.1747, 0.7516], ["Y", 0.6929, 0.0546, 0.7591], ["Y", 0.3458, 0.8499, 0.7269], ["Y", 0.1989, 0.2822, 0.8098], ["Al", 0.8319, 0.2185, 0.2411], ["O", 0.8566, 0.5893, 0.3342], ["O", 0.6663, 0.8606, 0.7345], ["O", 0.2342, 0.0102, 0.3431], ["O", 0.2008, 0.9413, 0.8442], ["Al", 0.1358, 0.5543, 0.9951], ["O", 0.1138, 0.5094, 0.4532], ["O", 0.9195, 0.7678, 0.0053], ["Y", 0.408, 0.4216, 0.0282], ["Y", 0.201, 0.6093, 0.3019], ["O", 0.8832, 0.5702, 0.5708]]}, "run_times": ["r²SCAN and HSE06 on the channel's crystal in our DFT code (8 atoms): 40 s on 16 vCPUs (AMD EPYC).", "melt, quench and vibrations of the glass with PET-MAD, 6 runs (100 atoms): 1,628 to 1,835 s each on 4 vCPUs (AMD EPYC, Intel Xeon).", "r²SCAN relaxation of the glass in our DFT code, 6 runs (100 atoms): 88 to 340 s each on 16 vCPUs (AMD EPYC, Intel Xeon).", "levels of the glass in our DFT code, once with HSE06 and twice with dielectric-dependent PBE0, 6 runs (100 atoms): 212 to 380 s each on 16 vCPUs (AMD EPYC, Intel Xeon).", "melt and quench of the insulator on the channel with PET-MAD, 10 runs (229 atoms): 735 to 2,636 s each on 16 vCPUs (AMD EPYC, Intel Xeon).", "r²SCAN relaxation of the stack in our DFT code, 10 runs (229 atoms): 164 to 574 s each on 16 vCPUs (AMD EPYC, Intel Xeon)."]}